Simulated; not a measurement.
{"formula": "C4H8N2O6U", "space_group": "C2/c", "property": "band gap", "method": {"name": "HSE06, without phonons or spin–orbit coupling, but for the values that name the coupling", "program": "dft"}, "notes": ["The change that spin–orbit coupling makes to the gap is from HSE06 made self-consistent with it.", "Coordinates of k are in the reciprocal axes of the conventional cell."], "values": {"band_gap_eV": 3.17, "gap_type": "direct", "valence_top_at": "zone-boundary point k = (1, 0, 0)", "conduction_bottom_at": "zone-boundary point k = (1, 0, 0)", "least_direct_gap_eV": 3.17, "band_gap_with_spin_orbit_eV": 2.99, "least_direct_gap_with_spin_orbit_eV": 2.99}, "structure": {"cell": {"a": 12.779, "b": 7.357, "c": 8.92, "beta": 103.95}, "sites": [["N", "8f", 0.2018, 0.0314, 0.3039], ["H", "8f", 0.0961, 0.5447, 0.1735], ["H", "8f", 0.1006, 0.3555, 0.2988], ["H", "8f", 0.1225, 0.4225, 0.8762], ["H", "8f", 0.241, 0.0939, 0.4037], ["U", "4a", 0, 0, 0], ["C", "8f", 0.1362, 0.4875, 0.2852], ["C", "8f", 0.2461, 0.0336, 0.6975], ["O", "8f", 0.0384, 0.2332, 1.0065], ["O", "8f", 0.0935, 0.0208, 0.2826], ["O", "8f", 0.1849, 0.1098, 0.5799]], "relaxed_in": "r²SCAN+rVV10", "starting_structure": "a measured one from the Crystallography Open Database"}, "ground_state": {"method": "r²SCAN+rVV10", "program": "dft", "energy_above_hull_meV_per_atom": 283, "band_gap_eV": 1.65, "band_gap_with_spin_orbit_eV": 1.46, "magnetic_order": "none"}, "notes_on_the_results": {"notes": ["A uranyl group also absorbs light from about 2.5 eV (Skrodzki et al., 2018, Sci. Rep. 8, 11629), by an excitation within the group, which a band gap leaves out."]}, "run_times": {"this_property": ["HSE06 single point with band energies, 2 runs (42 atoms): 96 s (15 k-points, bands at 1 k-point) and 3.9 min (3×3×3 k-mesh, bands at 5 k-points) on 16 vCPUs (AMD EPYC).", "HSE06+SOC single point with band energies (42 atoms, 15 k-points, bands at 1 k-point): 7.1 min on 32 vCPUs (AMD EPYC).", "Together these used 5.3 vCPU-hours."]}}